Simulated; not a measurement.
{"material": "Al₃Sc(111) on ThO₂(111) (fluorite structure)", "family": "metal films on oxides and halides", "design": {"metal": "Al3Sc(111)", "substrate": "ThO2(111)"}, "interface": "Al₃Sc(111) on ThO₂(111) (fluorite structure)", "metal_structure": "L1₂", "model": "A clean film on a clean face, at 0 K. It is strained to a common cell with at least six of its atoms to a layer, and never to a smaller one or a multiple of that, even where the two lattices match, so it usually meets the face at many different sites. The work of adhesion is the work to part them, or twice the metal's surface energy if that is less. The contact angle follows from it by the Young–Dupré equation.", "method": "r²SCAN+rVV10 with PAW at 450 eV, in the DFT code. The learned potential PET-MAD searched for the face's reconstruction and the film's placing, and DFT relaxed the lowest that it found, with the ceramic's lower half held and the film's outer layers rigid. There is no dipole correction. Each material's crystal and surface energy, and an insulator's band edges, were calculated once beforehand, and aren't among this design's timed runs.", "check_against_measurements": {"summary": "The work of adhesion was compared with published wetting, mostly read at second hand (Harding 1970, Ogino 1973, Li 1992, Gladkikh 2015, and others). Nearly all is of liquid drops, whose works were divided by 0.78, the median ratio of the liquids' measured tensions to the calculated surface energies. On 46 pairs, changes were 0.73 J/m² off, against 0.84 for predicting none, but changes of substrate alone were no better than predicting none, and Fe, Co and Ni on silica came out about 1 J/m² too low. So the least change is supported only for a change of metal. A single contact angle, fitted to all pairs, does better, at 0.60. Pairs that reacted in the laboratory were left out, though some are allowed here, such as Ti on MgO. The angle was not scored, and the height and the barrier are unchecked. Three pairs that were found later, on Y₂O₃ and BaTiO₃, were missed by 0.4 to 0.6 J/m², and leave those figures nearly as they are. Only 16 of the listed crystals were compared, so the rest are unchecked, as are films of Sb, Bi and compounds.", "properties": {"work of adhesion": {"bar": "missed, with an error in a change of 0.73 J/m² where at most 0.45 was allowed, and 73% of signs right where 80% were needed", "least_change_taken_as_resolved": "0.8 J/m²"}}, "failed": {"a work of adhesion's change between two substrates": "an error in a change of 0.68 J/m², against a bar of 0.45 and 0.60 for predicting no change"}}, "known_limit": "The work to part is the strained film's, while the metal's surface energy is the unstrained one. The contact angle, the cap on the work of adhesion and any interface energy therefore mix the two, and may be biased where the strain changes the film's area by over 5%, as it does in this cell. The size of that bias wasn't calculated.", "warnings": ["The film is perfectly ordered, and none of its elements is let gather at a face. Its contact angle is only formal."], "caution": "Some of these results are doubtful; see the notes after them.", "work_of_adhesion_J_per_m2": 0.98, "work_to_part_J_per_m2": 0.98, "work_to_part_before_sides_relax_J_per_m2": 1.56, "work_to_part_by_PET_MAD_J_per_m2": 0.72, "given_back_as_sides_relax_J_per_m2": {"film": 0.24, "ceramic": 0.35}, "contact_angle_degrees": 110, "metal_surface_energy_J_per_m2": 1.5, "ceramic_surface_energy_mean_of_both_faces_J_per_m2": 1.17, "first_layer_above_highest_ceramic_atom_angstrom": 2.11, "first_layer_to_nearest_ceramic_atom": {"Al–O": {"least_angstrom": 1.93, "mean_angstrom": 2.83, "film_atoms": 9, "film_atoms_near_the_least": 3, "near_means_within_angstrom": 0.35}, "Al–Th": {"least_angstrom": 3.35, "mean_angstrom": 3.41, "film_atoms": 9, "film_atoms_near_the_least": 9, "near_means_within_angstrom": 0.35}, "Sc–O": {"least_angstrom": 2.17, "mean_angstrom": 2.17, "film_atoms": 3, "film_atoms_near_the_least": 3, "near_means_within_angstrom": 0.35}, "Sc–Th": {"least_angstrom": 3.4, "mean_angstrom": 3.4, "film_atoms": 3, "film_atoms_near_the_least": 3, "near_means_within_angstrom": 0.35}}, "in_the_top_angstrom_of_a_cell_of_the_bare_face": "1 O and 1 Th", "area_angstrom2": 94.6, "film_principal_strains": [0.046, 0.046], "angle_as_laid_between_film_shortest_in_plane_bond_and_face_shortest_repeat_degrees": 10.9, "k_mesh": [3, 3, 1], "electron_barrier_with_HSE06_edges_eV": 1.68, "ceramic_HSE06_gap_on_its_mesh_eV": 6.26, "barrier_range_over_the_middle_atoms_eV": 0.28, "barrier_definition": "The bulk's HSE06 conduction edge, lined up on the electrostatic potential at the slab's middle atoms, less the slab's r²SCAN+rVV10 Fermi level. The range is the span of those atoms' line-ups. That span is between single sites of a thin, relaxed slab, and isn't the mean's error. In 173 test designs the innermost atoms alone moved the mean by at most about 0.25 eV.", "bulk_HSE06_and_r2SCAN_edges_seconds_on_16_CPUs": 8, "crystals": ["Al₃Sc is indexed in Pm-3m, with a = 4.079 Å, as DFT relaxed it. It started from the Materials Project's entry mp-2121, which PET-MAD relaxed first."], "structure_relaxed_by_PET_MAD": {"cell_angstrom": [[-1.975, 10.264, 0.0], [-7.901, -6.842, 0.0], [0.0, 0.0, 28.387]], "elements": ["O", "O", "O", "O", "O", "O", "O", "Th", "Th", "Th", "Th", "Th", "Th", "Th", "O", "O", "O", "O", "O", "O", "O", "O", "O", "O", "O", "O", "O", "O", "Th", "Th", "Th", "Th", "Th", "Th", "Th", "O", "O", "O", "O", "O", "O", "O", "O", "O", "O", "O", "O", "O", "O", "Th", "Th", "Th", "Th", "Th", "Th", "Th", "O", "O", "O", "O", "O", "O", "O", "Al", "Al", "Al", "Al", "Al", "Al", "Al", "Al", "Al", "Sc", "Sc", "Sc", "Al", "Al", "Al", "Al", "Al", "Al", "Al", "Al", "Al", "Sc", "Sc", "Sc", "Al", "Al", "Al", "Al", "Al", "Al", "Al", "Al", "Al", "Sc", "Sc", "Sc", "Al", "Al", "Al", "Al", "Al", "Al", "Al", "Al", "Al", "Sc", "Sc", "Sc"], "positions_angstrom": [[-3.952, 2.282, 5.5], [-1.977, 5.703, 5.5], [-7.902, 2.282, 5.5], [-1.977, -1.14, 5.5], [-7.902, -4.561, 5.5], [-5.927, -1.14, 5.5], [-5.927, 5.703, 5.5], [-5.928, 1.142, 6.263], [-3.953, 4.563, 6.263], [-1.977, 7.984, 6.263], [-3.953, -2.28, 6.263], [-1.977, 1.142, 6.263], [-7.903, -2.28, 6.263], [-7.903, 4.563, 6.263], [-7.902, -0.0, 7.082], [-5.927, 3.421, 7.082], [-3.952, 6.842, 7.082], [-5.927, -3.421, 7.082], [-3.952, -0.0, 7.082], [-1.977, 3.421, 7.082], [-0.001, -0.0, 7.082], [-5.926, 1.14, 8.637], [-3.951, 4.561, 8.637], [-1.975, 7.982, 8.637], [-3.951, -2.281, 8.637], [-1.975, 1.14, 8.637], [-7.901, -2.281, 8.637], [-7.901, 4.561, 8.637], [-7.901, -0.0, 9.46], [-5.926, 3.421, 9.46], [-3.95, 6.842, 9.46], [-5.926, -3.421, 9.46], [-3.95, -0.0, 9.46], [-1.975, 3.421, 9.46], [0.0, 0.0, 9.46], [-3.982, 2.235, 10.321], [-2.062, 5.676, 10.34], [-7.846, 2.28, 10.321], [-1.913, -1.2, 10.338], [-7.904, -4.562, 10.253], [-5.956, -1.091, 10.323], [-5.911, 5.789, 10.34], [-8.132, -0.036, 11.956], [-5.852, 3.634, 11.959], [-3.957, 6.842, 12.219], [-5.992, -3.432, 11.837], [-3.809, -0.171, 11.955], [-1.94, 3.377, 11.837], [-9.86, 3.477, 11.837], [-3.946, 2.15, 12.69], [-2.022, 5.552, 12.779], [-7.799, 2.36, 12.688], [-1.83, -1.098, 12.775], [-7.908, -4.56, 12.646], [-6.055, -1.083, 12.69], [-6.046, 5.816, 12.776], [-5.934, 1.139, 12.832], [-3.549, 4.093, 13.795], [-1.781, 8.559, 13.792], [-4.563, -2.394, 13.789], [-1.83, 1.101, 13.646], [-8.016, -2.392, 13.648], [-7.953, 4.714, 13.652], [-14.239, -4.132, 15.884], [-10.076, 7.471, 15.551], [-12.122, 1.605, 16.093], [-14.24, 4.128, 15.887], [-16.16, -1.854, 15.551], [-10.339, -0.572, 16.095], [-14.992, -6.845, 15.883], [-11.319, 4.649, 15.548], [-13.115, -1.033, 16.093], [-11.319, -3.255, 15.794], [-14.944, 1.163, 15.79], [-9.305, 2.092, 15.793], [-11.533, -1.721, 18.248], [-15.45, 2.883, 18.176], [-9.568, 4.003, 18.099], [-11.508, 6.282, 18.101], [-13.514, 0.579, 18.248], [-15.466, -5.171, 18.178], [-12.552, -4.552, 18.179], [-16.465, -0.022, 18.098], [-10.526, 1.147, 18.249], [-8.518, -1.191, 18.192], [-12.497, 3.487, 18.195], [-14.558, -2.3, 18.193], [-12.845, 5.132, 20.532], [-14.82, -0.57, 20.532], [-8.894, 0.57, 20.532], [-12.845, -2.851, 20.532], [-16.795, 1.71, 20.532], [-10.869, 2.851, 20.532], [-9.882, -2.281, 20.532], [-13.832, 2.28, 20.532], [-15.808, -3.422, 20.532], [-13.832, -5.702, 20.532], [-9.882, 5.702, 20.532], [-11.857, -0.0, 20.532], [-14.162, -3.992, 22.887], [-10.211, 7.412, 22.887], [-12.186, 1.71, 22.887], [-14.162, 3.991, 22.887], [-16.137, -1.711, 22.887], [-10.211, -0.57, 22.887], [-15.149, -6.843, 22.887], [-11.199, 4.561, 22.887], [-13.174, -1.141, 22.887], [-11.199, -3.422, 22.887], [-15.149, 1.14, 22.887], [-9.223, 2.28, 22.887]]}, "structure_relaxed_by_DFT": {"cell_angstrom": [[-1.975, 10.264, 0.0], [-7.901, -6.842, 0.0], [0.0, 0.0, 28.387]], "elements": ["O", "O", "O", "O", "O", "O", "O", "Th", "Th", "Th", "Th", "Th", "Th", "Th", "O", "O", "O", "O", "O", "O", "O", "O", "O", "O", "O", "O", "O", "O", "Th", "Th", "Th", "Th", "Th", "Th", "Th", "O", "O", "O", "O", "O", "O", "O", "O", "O", "O", "O", "O", "O", "O", "Th", "Th", "Th", "Th", "Th", "Th", "Th", "O", "O", "O", "O", "O", "O", "O", "Al", "Al", "Al", "Al", "Al", "Al", "Al", "Al", "Al", "Sc", "Sc", "Sc", "Al", "Al", "Al", "Al", "Al", "Al", "Al", "Al", "Al", "Sc", "Sc", "Sc", "Al", "Al", "Al", "Al", "Al", "Al", "Al", "Al", "Al", "Sc", "Sc", "Sc", "Al", "Al", "Al", "Al", "Al", "Al", "Al", "Al", "Al", "Sc", "Sc", "Sc"], "positions_angstrom": [[-3.952, 2.282, 5.5], [-1.977, 5.703, 5.5], [-7.902, 2.282, 5.5], [-1.977, -1.14, 5.5], [-7.902, -4.561, 5.5], [-5.927, -1.14, 5.5], [-5.927, 5.703, 5.5], [-5.928, 1.142, 6.263], [-3.953, 4.563, 6.263], [-1.977, 7.984, 6.263], [-3.953, -2.28, 6.263], [-1.977, 1.142, 6.263], [-7.903, -2.28, 6.263], [-7.903, 4.563, 6.263], [-7.902, -0.0, 7.082], [-5.927, 3.421, 7.082], [-3.952, 6.842, 7.082], [-5.927, -3.421, 7.082], [-3.952, -0.0, 7.082], [-1.977, 3.421, 7.082], [-0.001, -0.0, 7.082], [-5.926, 1.14, 8.637], [-3.951, 4.561, 8.637], [-1.975, 7.982, 8.637], [-3.951, -2.281, 8.637], [-1.975, 1.14, 8.637], [-7.901, -2.281, 8.637], [-7.901, 4.561, 8.637], [-7.901, 0.0, 9.46], [-5.926, 3.421, 9.46], [-3.95, 6.842, 9.46], [-5.926, -3.421, 9.46], [-3.95, 0.0, 9.46], [-1.975, 3.421, 9.46], [0.0, 0.0, 9.46], [-3.967, 2.256, 10.272], [-2.033, 5.695, 10.3], [-7.872, 2.279, 10.272], [-1.941, -1.187, 10.3], [-7.901, -4.562, 10.236], [-5.939, -1.114, 10.272], [-5.903, 5.755, 10.3], [-8.049, -0.056, 11.879], [-5.9, 3.577, 11.88], [-3.951, 6.842, 12.076], [-5.958, -3.439, 11.832], [-3.829, -0.1, 11.879], [-1.945, 3.403, 11.832], [-9.876, 3.457, 11.832], [-3.965, 2.209, 12.642], [-2.0, 5.652, 12.76], [-7.833, 2.304, 12.642], [-1.92, -1.136, 12.76], [-7.902, -4.562, 12.612], [-5.981, -1.093, 12.642], [-5.958, 5.748, 12.761], [-5.926, 1.14, 12.874], [-3.744, 4.283, 13.638], [-1.839, 8.3, 13.636], [-4.294, -2.32, 13.638], [-1.865, 1.103, 13.581], [-7.989, -2.359, 13.581], [-7.925, 4.677, 13.581], [-14.251, -4.166, 15.822], [-10.074, 7.464, 15.457], [-12.087, 1.6, 16.023], [-14.262, 4.16, 15.822], [-16.155, -1.854, 15.457], [-10.351, -0.597, 16.023], [-14.947, -6.836, 15.822], [-11.306, 4.651, 15.457], [-13.122, -1.003, 16.024], [-11.343, -3.21, 15.681], [-14.888, 1.163, 15.681], [-9.328, 2.046, 15.681], [-11.544, -1.72, 18.174], [-15.444, 2.893, 18.108], [-9.567, 3.994, 18.02], [-11.514, 6.287, 18.021], [-13.498, 0.592, 18.174], [-15.454, -5.18, 18.108], [-12.564, -4.556, 18.108], [-16.456, -0.016, 18.02], [-10.519, 1.128, 18.174], [-8.511, -1.191, 18.085], [-12.493, 3.491, 18.084], [-14.557, -2.299, 18.085], [-12.842, 5.132, 20.441], [-14.817, -0.57, 20.441], [-8.891, 0.57, 20.441], [-12.842, -2.851, 20.441], [-16.792, 1.711, 20.441], [-10.866, 2.851, 20.441], [-9.879, -2.281, 20.441], [-13.829, 2.281, 20.441], [-15.804, -3.421, 20.441], [-13.829, -5.702, 20.441], [-9.879, 5.702, 20.441], [-11.854, 0.0, 20.441], [-14.158, -3.991, 22.796], [-10.208, 7.413, 22.796], [-12.183, 1.711, 22.796], [-14.158, 3.992, 22.796], [-16.134, -1.71, 22.796], [-10.208, -0.57, 22.796], [-15.146, -6.842, 22.796], [-11.196, 4.562, 22.796], [-13.171, -1.14, 22.796], [-11.196, -3.421, 22.796], [-15.146, 1.141, 22.796], [-9.22, 2.281, 22.796]]}, "notes_on_the_results": {"warnings": ["The ceramic's top, from which the height is taken, is at its highest O, and 0.22 Å above the bare face's. Of the atoms in its outer 1 Å, 6 of 7 O have risen by 0.16 to 0.22 Å, 3 of 7 Th have risen by 0.10 Å and 1 of 7 O has sunk by 0.54 Å. The rest have kept their heights within 0.1 Å."]}, "run_times": ["search of a film's placings with PET-MAD (111 atoms): 102 s on 16 vCPUs (Intel Xeon).", "r²SCAN+rVV10 relaxation of a slab, 5 runs (48 to 111 atoms): 29 to 417 s each on 16 vCPUs (AMD EPYC).", "r²SCAN+rVV10 levels of a slab (111 atoms): 65 s on 16 vCPUs (AMD EPYC)."]}